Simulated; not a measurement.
{"formula": "AuHf4N2S", "space_group": "P-6m2", "property": "electric field gradients and quadrupole couplings", "method": {"name": "r²SCAN", "program": "dft", "known_error": "These runs use's own PAW data, which differ from the ground state's."}, "notes": ["The gradients are for atoms at rest. Vzz is the tensor's principal value of largest size. A coupling is the size of eQVzz/h, for the isotope's tabulated quadrupole moment Q (Stone, IAEA, INDC(NDS)-0833, 2021). A site's number counts its element's sites in the structure's order.", "Spin–orbit coupling is left out, which can move the gradients at and beside Au and Hf. In our tests it moved some heavy elements' by next to nothing, and Bi's in Bi₂Se₃ by over half."], "caution": "Some of these results are doubtful; see the notes after them.", "values": {"sites": {"Au": {"Vzz_1e21_V_per_m2": -52.4, "asymmetry": 0.0, "Vzz_axis": "along c", "isotope": "197Au", "quadrupole_coupling_size_MHz": 693, "highest_NQR_line_MHz": 347}, "Hf1": {"Vzz_1e21_V_per_m2": 1.29, "asymmetry": 0.0, "isotope": "177Hf", "quadrupole_coupling_size_MHz": 105, "highest_NQR_line_MHz": 22.6}, "Hf2": {"Vzz_1e21_V_per_m2": 6.7, "asymmetry": 0.0, "isotope": "177Hf", "quadrupole_coupling_size_MHz": 546, "highest_NQR_line_MHz": 117}, "N": {"Vzz_1e21_V_per_m2": -0.28, "asymmetry": 0.0, "isotope": "14N", "quadrupole_coupling_size_MHz": 0.139, "highest_NQR_line_MHz": 0.104}, "S": {"Vzz_1e21_V_per_m2": 5.06, "asymmetry": 0.0, "isotope": "33S", "quadrupole_coupling_size_MHz": 8.48, "highest_NQR_line_MHz": 4.24}}}, "structure": {"cell": {"a": 3.288, "c": 12.872}, "sites": [["Au", "1a", 0, 0, 0], ["Hf", "2g", 0, 0, 0.3599], ["Hf", "2h", "1/3", "2/3", 0.1699], ["N", "2i", "2/3", "1/3", 0.2625], ["S", "1d", "1/3", "2/3", 0.5]], "relaxed_in": "r²SCAN", "starting_structure": "a calculated one from the Open Quantum Materials Database"}, "ground_state": {"method": "r²SCAN", "program": "dft", "energy_above_hull_meV_per_atom": 106, "magnetic_order": "none"}, "notes_on_the_results": {"notes": ["By Löwdin's projections in the DFT code, Au's d orbitals hold 9.51 electrons, and dxy + dx²−y² − (dxz + dyz)/2 − dz² is +0.10, with z along the axis of Vzz. These counts move charge from anions to cations, so they compare only between sites with like neighbours, and to about 0.03 electron. A positive imbalance makes Vzz more positive, but uneven p orbitals, which aren't counted, often outweigh it.", "The gradient at Au is less sure than the known error says. Those of linear gold(I) were 11 to 38% too small, and those of square-planar gold(III) up to 1.9 mm/s off, most of all where the measured one is near zero.", "At Hf1, Hf2, N and S, a coarser mesh of k-points may change the gradient by up to a quarter, or by 0.04 × 10²¹ V/m² where it is small."]}, "run_times": {"this_property": ["r²SCAN single point with electric field gradients (8 atoms, 4,375 k-points): 3.4 min on 4 vCPUs (Intel Xeon).", "r²SCAN single point with electric field gradients on a coarser k-mesh as a check (8 atoms, 1,805 k-points): 28 s on 4 vCPUs (Intel Xeon).", "r²SCAN single point (8 atoms, 900 k-points): 37 s on 4 vCPUs (AMD EPYC).", "Together these used 18 vCPU-minutes."]}}